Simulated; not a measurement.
{"formula": "Na5WO4N", "space_group": "Cmc2_1", "property": "effective masses", "method": {"name": "r²SCAN without spin–orbit coupling or phonons, as the bare bands' conductivity masses, averaged over each edge's carriers at 300 K", "program": "The DFT code and BoltzTraP2 26.3.1", "known_error": "We have no test on bands as narrow as its holes', whose masses depend strongly on the functional, and whose real carriers often hop as small polarons, while in our tests the electrons' masses of 12 semiconductors were 8% off HSE06's."}, "notes": ["A carrier's mass is the harmonic mean over directions.", "The distance to the next band is the least at one k-point, among the states within 0.1 eV of the edge.", "Coordinates of k are in the reciprocal axes of the conventional cell.", "The remaining notes are on the crystal's structure and ground state.", "In a wide-gap oxide of Ti, V, Nb, Ta, Mo or W, the gap in r²SCAN is typically 0 to 15% below the measured edge of absorption, by our tests."], "caution": "Some of these results are doubtful; see the notes after them.", "structure": {"cell": {"a": 9.808, "b": 5.758, "c": 10.557}, "sites": [["Na", "4a", 0, 0.0878, 0], ["Na", "8b", 0.1848, 0.1511, 0.2308], ["Na", "8b", 0.1919, 0.4816, 0.4799], ["W", "4a", 0, 0.2906, 0.7156], ["O", "8b", 0.1354, 0.2221, 0.8459], ["O", "8b", 0.1366, 0.1691, 0.6012], ["N", "4a", 0, 0.4057, 0.1859]], "relaxed_in": "r²SCAN", "starting_structure": "a calculated one from the Materials Project"}, "values": {"electron_mass_mₑ": 2.2, "electron_masses_by_direction_mₑ": {"along c": 1.6, "along a": 1.6, "along b": 6.8}, "electron_density_of_states_mass_mₑ": 2.6, "effective_density_of_conduction_states_at_300_K_per_cm3": 1e+20, "conduction_bottom_at": "zone-boundary point k = (1, 0, 0)", "distance_to_the_next_conduction_band_eV": 0.07, "hole_mass_mₑ": 14, "hole_masses_by_direction_mₑ": {"along a": 8.9, "along c": 13, "along b": 40}, "hole_density_of_states_mass_mₑ": 13, "effective_density_of_valence_states_at_300_K_per_cm3": 1.2e+21, "valence_top_at": "Γ", "distance_to_the_next_valence_band_eV": 0.0}, "ground_state": {"method": "r²SCAN", "program": "dft", "energy_above_hull_meV_per_atom": 0, "magnetic_order": "none"}, "notes_on_the_results": {"notes": ["HSE06 puts the conduction bottom at Γ, so the electrons' masses may differ from these.", "HSE06 puts the valence top near k = (0, 0.67, 0), so the holes' masses may differ from these."]}, "run_times": {"this_property": ["r²SCAN single point with band energies, 5 runs (22 atoms, 32 k-points): from 11 s (bands at 40 k-points) to 69 s (bands at 320 k-points) on 16 vCPUs (AMD EPYC), summing to 3.0 min.", "BoltzTraP2, band interpolation and Boltzmann transport (22 atoms, 9 bands, 431 irreducible k-points): 7 s on 4 vCPUs (AMD EPYC).", "Together these used 49 vCPU-minutes."]}}